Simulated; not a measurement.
{"reaction": "AlCl2(NSi2H6) → AlCl2 + NSi2H6", "what": "Loss of NSi2H6 from dichloro(disilylamido)aluminium as a radical, in the gas", "ligands": {"NSi2H6": "disilylamido"}, "about": "Each species is calculated as one uncharged molecule in vacuum, in its lowest form found, whatever its form in a real solid, liquid or vapour. Molecules are chosen to fill series, and some have never been made.", "series": ["Loss of NSi2H6 from MCl2(NSi2H6) as a radical, in the gas", "Loss of X from AlCl2X as a radical, in the gas"], "method": {"program": "The DFT code, in Gaussian basis sets, with all electrons and scalar relativity (X2C).", "structures": "Shapes, conformers and spins were searched with the learned potential OrbMol-v2. The lowest few of each spin were then relaxed in PBE0-D3(BJ), which also gave the harmonic vibrations. That used x2c-TZVPPall on C and H, and the energies' basis on other atoms.", "energies": "Single points on those structures, each with a search for lower electronic states, in x2c-TZVPPall (quadruple zeta from K on) with added diffuse functions, and with no counterpoise correction. Open shells are unrestricted, and so is a singlet where that lowers it. Each species has the spin that is lowest in ωB97M-V, which is the main method. ωB97M(2) is a double hybrid.", "CCSD(T)": "On restricted Hartree–Fock orbitals, in x2c-TZVPPall, plus MP2's change on going to x2c-QZVPPall with added diffuse functions. Hf to Hg instead have cc-pwCVTZ-PP and cc-pwCVQZ-PP, with core potentials. The valence is correlated, with any shells just under it, and the rest is frozen. It isn't extrapolated to a complete basis.", "thermal_terms": "An ideal gas at 1 bar, of rigid rotors with PBE0-D3(BJ)'s unscaled harmonic vibrations. The entropy of modes under about 100 cm⁻¹ is damped by Grimme's formula. Only one conformer counts, so entropies and free energies of floppy molecules are rough. All the methods share these terms, and the spin–orbit shift.", "charges_and_bond_orders": "Intrinsic charges and spin populations come from the DFT code's own form of intrinsic atomic orbitals, and bond orders are Wiberg–Mayer indices in similar orbitals.", "spin_orbit_coupling": "Only degenerate radicals' first-order lowering is counted, from their PBE0 orbitals, or for a free atom from the DFT code's built-in PBE atom."}, "check_against_measurements": "This reaction counts as unchecked, as the check had too few cases like it. On 36 measured main-group bond enthalpies (nearly all to H, halogens or alkyls, and none of them to Ga or In), ωB97M-V is off by a mean of 10 kJ/mol (3.1%), and passes the marks that were set beforehand.", "check_of_the_search": "Of 139 random reactions that were searched again, with 2.5 times the effort and other random starts, 0 of 263 species and 2 of 32 saddles came out over 4 kJ/mol lower. The largest fall in a barrier was 41 kJ/mol (13%). The reaction enthalpies moved by a mean of 0.1 kJ/mol (0.04%). That leaves out 1 whose repeat hadn't ended.", "products_less_reactants": {"enthalpy_at_298_K_kJ_per_mol": {"ωB97M-V": 471.7, "PBE0-D3(BJ)": 445.0, "r²SCAN-D4": 435.0, "ωB97M(2)": 471.9, "CCSD(T)": 473.7}, "agreement": "The 5 values agree on its sign. They span 39 kJ/mol, or 8% of ωB97M-V's.", "its_parts_kJ_per_mol": {"ωB97M-V electronic energy": 482.7, "spin–orbit shift": 0.0, "PBE0-D3(BJ) zero-point energy": -13.1, "heating to 298 K": 2.1}, "PBE0-D3(BJ)_entropy_at_298_K_J_per_mol_K": 194, "ωB97M-V_Gibbs_energy_at_1_bar_kJ_per_mol": {"298 K": 414, "500 K": 374, "700 K": 336}, "D3(BJ)_dispersion's_part_of_PBE0's_value_kJ_per_mol": 14.9}, "the_broken_bond_in_PBE0-D3(BJ)": {"ligand": "NSi2H6", "distances_Å": {"Al–N": 1.767}, "bond_order": 0.84, "relaxed_force_constant_N_per_m": 375, "ligand's_intrinsic_charge_e": -0.4, "ligand's_Bader_charge_e": -0.8, "electronic_energy_to_part_the_unrelaxed_fragments_kJ_per_mol": 466, "their_relaxation_afterwards_kJ_per_mol": {"the rest": -1, "the ligand": -10}}, "ceilings_on_the_rate": {"method": "A rough ceiling, as no path was searched: the equilibrium constant, times the rate at which the two products would rejoin if every collision of hard spheres 5 Å across did so, and at most kT/h. A barrier to rejoining, a change of spin or the need to line up makes the real rate lower, perhaps by powers of ten. It's the forward rate alone, in the high-pressure limit, so a small molecule at a reactor's pressure can be far slower, and a surface far faster. The rates aren't checked against measurements, and an error of 10 kJ/mol changes one 8-fold at 300 °C. The methods share their entropies, whose error can be tenfold too, and isn't in the spread.", "200 °C": {"log10_of_the_rate_per_s": {"ωB97M-V": -32.1, "PBE0-D3(BJ)": -29.2, "r²SCAN-D4": -28.1, "ωB97M(2)": -32.2, "CCSD(T)": -32.4}, "spread_across_methods_in_powers_of_ten": 4.3, "in_ωB97M-V": {"set_by": "the products' parting", "ΔH_kJ_per_mol": 470, "log10_of_the_prefactor_of_exp(−ΔH/RT)_per_s": 19.8}}, "300 °C": {"log10_of_the_rate_per_s": {"ωB97M-V": -23.1, "PBE0-D3(BJ)": -20.7, "r²SCAN-D4": -19.7, "ωB97M(2)": -23.1, "CCSD(T)": -23.3}, "spread_across_methods_in_powers_of_ten": 3.5, "in_ωB97M-V": {"set_by": "the products' parting", "ΔH_kJ_per_mol": 469, "log10_of_the_prefactor_of_exp(−ΔH/RT)_per_s": 19.7}}, "400 °C": {"log10_of_the_rate_per_s": {"ωB97M-V": -16.8, "PBE0-D3(BJ)": -14.7, "r²SCAN-D4": -13.9, "ωB97M(2)": -16.8, "CCSD(T)": -16.9}, "spread_across_methods_in_powers_of_ten": 3.0, "in_ωB97M-V": {"set_by": "the products' parting", "ΔH_kJ_per_mol": 468, "log10_of_the_prefactor_of_exp(−ΔH/RT)_per_s": 19.6}}}, "species": [{"species": "AlCl2(NSi2H6)", "name": "dichloro(disilylamido)aluminium", "formula": "H6AlCl2NSi2", "spin": "singlet", "starts_relaxed": {"by the learned potential": 24, "by DFT, until clearly higher": 3}, "in_PBE0-D3(BJ)": {"bonds_to_the_centre": [{"ligand": "Cl", "count": 2, "distances_Å": {"Al–Cl": 2.08}, "bond_order": 0.95, "relaxed_force_constant_N_per_m": 269, "ligand's_intrinsic_charge_e": -0.35}, {"ligand": "NSi2H6", "count": 1, "distances_Å": {"Al–N": 1.767}, "bond_order": 0.84, "relaxed_force_constant_N_per_m": 375, "ligand's_intrinsic_charge_e": -0.4}], "angles_degrees": {"Cl–Al–Cl": [119], "Cl–Al–N": [118, 123]}, "centre's_charge_e": {"intrinsic": 1.1, "Bader": 2.42}, "dipole_moment_D": 1.0, "highest_filled_level_eV": -8.14, "orbital_gap_eV": 6.86, "zero_point_energy_kJ_per_mol": 158.8, "entropy_at_298_K_J_per_mol_K": 421, "strongest_harmonic_infrared_bands_[cm⁻¹,km/mol]": [[922, 706], [973, 170], [982, 343], [1016, 115], [2222, 389]], "atoms_Å": "Al 0.000 0.000 0.000; Cl -1.353 -0.561 1.477; Cl -0.446 1.621 -1.215; Si 2.747 -0.613 -1.304; N 1.487 -0.943 -0.147; Si 1.757 -2.303 0.917; H 2.956 -1.784 -2.195; H 2.354 0.562 -2.118; H 4.029 -0.325 -0.611; H 3.063 -2.904 0.537; H 0.690 -3.323 0.767; H 1.816 -1.875 2.337"}}, {"species": "AlCl2", "name": "aluminium dichloride", "formula": "AlCl2", "spin": "doublet", "⟨S²⟩_in_ωB97M-V": 0.751, "starts_relaxed": {"by the learned potential": 8, "by DFT, until clearly higher": 3}, "in_PBE0-D3(BJ)": {"bonds_to_the_centre": [{"ligand": "Cl", "count": 2, "distances_Å": {"Al–Cl": 2.101}, "bond_order": 1.0, "relaxed_force_constant_N_per_m": 241, "ligand's_intrinsic_charge_e": -0.36}], "angles_degrees": {"Cl–Al–Cl": [119]}, "centre's_charge_e": {"intrinsic": 0.72, "Bader": 1.63}, "centre's_intrinsic_spin_population": 0.83, "dipole_moment_D": 1.49, "highest_filled_level_eV": -6.72, "orbital_gap_eV": 3.38, "zero_point_energy_kJ_per_mol": 7.0, "entropy_at_298_K_J_per_mol_K": 290, "strongest_harmonic_infrared_bands_[cm⁻¹,km/mol]": [[144, 7], [456, 46], [571, 169]], "atoms_Å": "Al 0.000 0.000 0.000; Cl 0.997 0.455 -1.792; Cl 0.917 -1.303 1.369"}}, {"species": "NSi2H6", "name": "disilylaminyl radical", "formula": "H6NSi2", "smiles": "[SiH3][N][SiH3]", "spin": "doublet", "⟨S²⟩_in_ωB97M-V": 0.754}], "run_times": ["search over shapes, conformers and spins, with the learned potential OrbMol-v2, 3 runs (3 to 12 atoms): 9 to 43 s each on 4 vCPUs (AMD EPYC).", "PBE0-D3(BJ) relaxations and vibrations, in the DFT code, 3 runs (3 to 12 atoms): 31 to 352 s each on 4 vCPUs (AMD EPYC).", "single points in four functionals, with PBE0's charges and bond orders, in the DFT code, 3 runs (3 to 12 atoms): 10 to 107 s each on 4 vCPUs (AMD EPYC).", "CCSD(T) in a triple-zeta basis, and MP2 in a quadruple-zeta one, in the DFT code (12 atoms): 60 s on 16 vCPUs (AMD EPYC).", "CCSD(T) in a triple-zeta basis, and MP2 in a quadruple-zeta one, in the DFT code (3 atoms): 8 s on 4 vCPUs (AMD EPYC).", "CCSD(T) in a triple-zeta basis, and MP2 in a quadruple-zeta one, in the DFT code (9 atoms): 49 s on 8 vCPUs (AMD EPYC).", "PBE0-D3(BJ) single points of the two unrelaxed fragments, in the DFT code (9 atoms): 10 s on 4 vCPUs (AMD EPYC)."]}